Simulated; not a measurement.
{"formula": "SrTe", "space_group": "Fm-3m", "property": "Bader charges", "method": {"name": "r²SCAN+rVV10, with Bader's analysis of the density", "program": "our DFT code", "known_error": "In our tests on over 100 crystals, our DFT code's and VASP's mean charges of an element differed by 0.01 e in the median, and by about 0.3 e at most, in perchlorates, where our DFT code's match a calculation with all the electrons."}, "notes": ["A Bader charge is not an oxidation state: in a salt it's usually smaller, and in an alloy it also counts how the atoms share the space.", "Our own script averages the atoms' charges, and gives any maximum of the density on a bond between two like atoms of a non-metal or metalloid to those atoms.", "The values leave out spin–orbit coupling.", "The remaining notes are on the crystal's structure and ground state.", "The gap in r²SCAN+rVV10 is typically 20 to 30% too narrow, by our tests.", "With spin–orbit coupling a gap in r²SCAN+rVV10 is usually too narrow, so it needn't be nearer the real one than the gap without."], "values": {"mean_charges_e": {"Sr": 1.49, "Te": -1.49}, "mean_basin_volumes_Å3": {"Sr": 20.6, "Te": 53.4}}, "structure": {"cell": {"a": 6.666}, "sites": [["Sr", "4a", 0, 0, 0], ["Te", "4b", 0.5, 0.5, 0.5]], "relaxed_in": "r²SCAN+rVV10", "starting_structure": "a calculated one from the Materials Project"}, "ground_state": {"method": "r²SCAN+rVV10", "program": "our DFT code", "energy_above_hull_meV_per_atom": 0, "magnetic_order": "none"}, "run_times": {"this_property": ["Our DFT code, r²SCAN+rVV10 single point with Bader charges (2 atoms, 8×8×8 k-mesh): 4 s on 4 vCPUs (Intel Xeon)."]}}